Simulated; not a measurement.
{"formula": "Mn3Br7Cl", "space_group": "P3m1", "property": "one free layer's structure and bands, and the energy to peel it off the crystal", "method": {"name": "r²SCAN+U+rVV10 (U = 1.7 eV on Mn)", "program": "dft", "known_error": "Layers with moments or a Hubbard U are all but untested against measurement, and in our tests of r²SCAN+rVV10 on others its exfoliation energies lay within the wide scatter of measurements for three crystals and 35% under the one measurement for a fourth, and of gapless layers only graphene has been compared, whose work function it put 0.3 eV too low."}, "notes": ["The layer is polar, so its work functions are for its lower face and then its upper one, by the heights in its structure.", "The layer's gap and levels depend on the Hubbard U, and on the program: in our tests on three such layers, two programs' gaps differed by 0.03 to 0.5 eV.", "The layer's values leave out spin–orbit coupling.", "The free layer keeps the order of spins that it has within the crystal, and no other was tried.", "The shortest contact between the crystal's layers is Br–Br.", "The layer was relaxed with about 14 Å of vacuum between its images, keeping its symmetry, and wasn't tested for distortions or unstable vibrations. Its cell is converged to about 0.3% by its stress, with any steps made between relaxations in fixed cells.", "The space group and the ground state are the bulk crystal's, as are the sizes of the errors in the later notes, though their warnings about the method hold for the layer too.", "The remaining notes are on the crystal's structure and ground state.", "r²SCAN+U+rVV10 can choose the wrong magnetic order, or give one to a crystal that really has none."], "caution": "Some of these results are doubtful; see the notes after them.", "structure": {"free_layer": {"layer_group_in_its_standard_setting": "p3m1", "cell": {"a": 7.426, "b": 7.426, "gamma": 120.0}, "columns": ["element", "x", "y", "height_Å", "moment_within_its_sphere_μB"], "atoms": [["Mn", 0.1656, 0.3313, 0.104, 4.25], ["Mn", 0.1656, 0.8344, 0.104, 4.25], ["Mn", 0.6687, 0.8344, 0.104, 4.25], ["Br", 0.3333, 0.6667, -1.554, 0.06], ["Br", 0.3247, 0.1623, -1.344, -0.1], ["Br", 0.8377, 0.1623, -1.344, -0.1], ["Br", 0.8377, 0.6753, -1.344, -0.1], ["Br", 0.0087, 0.5043, 1.535, -0.09], ["Br", 0.4957, 0.5043, 1.535, -0.09], ["Br", 0.4957, 0.9913, 1.535, -0.09], ["Cl", 0.0, 0.0, 1.554, 0.09]], "relaxed_in": "r²SCAN+U+rVV10 (U = 1.7 eV on Mn)"}, "bulk_crystal": {"cell": {"a": 7.426, "c": 6.098}, "sites": [["Mn", "3d", 0.168, 0.832, 0], ["Br", "1a", 0, 0, 0.2621], ["Br", "3d", 0.4961, 0.5039, 0.2404], ["Br", "3d", 0.8359, 0.1641, 0.7654], ["Cl", "1b", "1/3", "2/3", 0.7659]], "relaxed_in": "r²SCAN+U+rVV10 (U = 1.7 eV on Mn)", "starting_structure": "a calculated one from the Alexandria database"}}, "values": {"exfoliation_energy_meV_per_Å2": 13.3, "exfoliation_energy_meV_per_atom": 58, "exfoliation_energy_from_a_better_stacking_meV_per_Å2": 13.9, "layer_band_gap_eV": 0.0, "layer_states_at_fermi_level_per_eV_per_atom": 0.5, "layer_gap_of_one_spin_eV": 3.51, "layer_work_function_eV": [6.8, 6.83], "layer_step_in_vacuum_level_eV": 0.04, "layer_magnetic_order": "ferromagnetic", "layer_net_moment_μB_per_formula_unit": 13.0, "layer_thickness_between_outermost_nuclei_Å": 3.11, "layer_strain_when_freed_percent": 0.0, "layer_spacing_in_the_crystal_Å": 6.1, "shortest_contact_between_layers_Å": 3.72}, "ground_state": {"method": "r²SCAN+U+rVV10", "program": "dft", "energy_above_hull_meV_per_atom": 71, "magnetic_order": "ferromagnetic"}, "notes_on_the_results": {"notes": ["By an estimate from runs of rigid layers, the crystal would gain 0.6 meV/Å² by sliding its layers to another stacking.", "The layer is a half-metal, whose Fermi level lies in the gap of one spin.", "Its electrons with a Hubbard U keep the orbitals that they fill in the crystal.", "The remaining notes are on the crystal's structure and ground state.", "The crystal comes out as a metal with its U, which suits insulators: a U favours moments, and an order of charges or orbitals that would open a gap can be missed."]}, "run_times": {"this_property": ["r²SCAN+U+rVV10 single point, 11 runs (11 atoms, spin-polarised): from 40 s to 3.2 min (both of those: 704 k-points) on 16 vCPUs (Intel Xeon), summing to 18 min.", "r²SCAN+U+rVV10 relaxation in a fixed cell, 2 runs (11 atoms, 64 k-points, spin-polarised, cell with vacuum): 89 s (4 steps) and 1.8 min (5 steps) on 16 vCPUs (Intel Xeon).", "r²SCAN+U+rVV10 single point with band energies, 2 runs (11 atoms, 64 k-points, spin-polarised, cell with vacuum): 95 s (bands at 50 k-points) and 2.1 min (bands at 70 k-points) on 16 vCPUs (Intel Xeon).", "Together these used 6.7 vCPU-hours."]}}